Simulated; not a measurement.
{"formula": "CuScO2", "space_group": "P6_3/mmc", "property": "lattice thermal conductivity", "of": {"temperature_K": 300}, "method": {"name": "the phonons' Boltzmann equation with three-phonon, four-phonon and isotope scattering, and wave-like tunnelling between branches, on forces from r²SCAN", "program": "The DFT code, phono3py 4.13 and FourPhonon 1.3, with our own scripts for the force constants", "known_error": "In our test of r²SCAN near 300 K on 44 crystals that are bonded in three dimensions, it lay typically 13% above single crystals' measured values and 50% above polycrystals', and one in ten was off by a factor of 2."}, "notes": ["The crystal is taken as perfectly ordered, and any mixing of its elements on one kind of site, as in a solid solution, would usually lower the conductivity, and greatly if their masses differ widely.", "The conductivity is a mean over directions, for the perfect lattice as it is at 0 K, whether or not that survives to this temperature.", "The force constants were fitted to the forces in 78 randomly displaced supercells, with Born charges found by perturbation theory with r²SCAN.", "The strongest bonds set the cubic forces' share, which says little of a loosely held atom.", "The carriers' medians are weighted by the heat that each mode carries, and that of the free path needn't be the product of the other two. These medians follow whichever modes still carry the heat, so more scattering can raise them.", "Branches are counted from the lowest at each wavevector.", "The phonons' mesh has 1,445 wavevectors, and a listed mode's share of the heat is that of all its equivalent wavevectors together. The modes nearest Γ also stand for the longer waves that the mesh misses, so their shares, and those of the lowest frequencies, depend on the mesh.", "Tunnelling between branches is in the conductivity, and is left out of the shares of the heat and of the medians. Tunnelling isn't calculated again for any figure in grains, with one isotope or without four-phonon scattering.", "The grains' walls are taken to scatter every phonon.", "Wavevectors q are in the reciprocal axes of the conventional cell.", "The remaining notes are on the crystal's structure and ground state.", "r²SCAN binds monovalent Cu in oxides too weakly against divalent Cu and the metal, by about 0.1 eV for each Cu atom in our test against measurement. So it makes Cu₂O unstable against CuO and Cu, though the real one is stable.", "r²SCAN puts Cu's and Ag's filled d levels too high, so such a compound's gap is typically 0.8 to 1.5 eV too narrow, and can close."], "structure": {"cell": {"a": 3.216, "c": 11.351}, "sites": [["Cu", "2c", "1/3", "2/3", 0.25], ["Sc", "2a", 0, 0, 0], ["O", "4f", "1/3", "2/3", 0.0895]], "relaxed_in": "r²SCAN", "starting_structure": "a measured one from the Crystallography Open Database"}, "values": {"conductivity_W_per_m_K": 25, "conductivity_by_axis_W_per_m_K": {"a": 21, "b": 21, "c": 33}, "isotopically_pure_conductivity_W_per_m_K": 25, "conductivity_in_100_nm_grains_W_per_m_K": 13, "lattice_thermal_diffusivity_mm2_per_s": 9.7, "isochoric_heat_capacity_MJ_per_m3_K": 2.56, "heat_carriers": {"median_free_path_nm": 96, "median_speed_km_per_s": 4.0, "median_lifetime_ps": 26, "percent_of_heat_capacity_that_carries_half_the_heat": 1.1}, "frequency_below_which_heat_is_carried_cm-1": {"50%": 67, "90%": 235}, "percent_of_heat_by_frequency_cm-1": {"0 to 50": 26, "50 to 100": 41, "100 to 150": 10, "150 to 200": 9, "200 to 250": 5, "250 to 300": 2, "300 to 350": 3, "over 350": 4}, "percent_of_heat_by_branch": {"1": 22, "2": 16, "3": 10, "4": 12, "5": 14, "6": 5, "7 to 24": 22}, "modes_that_carry_the_most_heat": [{"branch": 4, "at": "q = (1/17, 0, 1/5)", "equivalent_wavevectors": 12, "frequency_cm-1": 63, "speed_km_per_s": 7.4, "lifetime_ps": 48, "percent_of_heat": 5.5}, {"branch": 5, "at": "q = (0, 0, 1/5)", "equivalent_wavevectors": 2, "frequency_cm-1": 54, "speed_km_per_s": 9.2, "lifetime_ps": 150, "percent_of_heat": 4.7}, {"branch": 2, "at": "q = (1/17, 0, 1/5)", "equivalent_wavevectors": 12, "frequency_cm-1": 40, "speed_km_per_s": 4.1, "lifetime_ps": 120, "percent_of_heat": 4.3}, {"branch": 1, "at": "q = (1/17, 1/17, 1/5)", "equivalent_wavevectors": 12, "frequency_cm-1": 50, "speed_km_per_s": 5.0, "lifetime_ps": 84, "percent_of_heat": 3.6}, {"branch": 3, "at": "q = (1/17, 0, 0)", "equivalent_wavevectors": 6, "frequency_cm-1": 47, "speed_km_per_s": 5.9, "lifetime_ps": 70, "percent_of_heat": 3.2}, {"branch": 1, "at": "q = (1/17, 0, 1/5)", "equivalent_wavevectors": 12, "frequency_cm-1": 32, "speed_km_per_s": 3.7, "lifetime_ps": 98, "percent_of_heat": 2.9}, {"branch": 1, "at": "q = (1/17, 0, 0)", "equivalent_wavevectors": 6, "frequency_cm-1": 14, "speed_km_per_s": 2.1, "lifetime_ps": 390, "percent_of_heat": 2.2}, {"branch": 3, "at": "q = (1/17, 0, 2/5)", "equivalent_wavevectors": 12, "frequency_cm-1": 51, "speed_km_per_s": 4.7, "lifetime_ps": 60, "percent_of_heat": 2.2}], "heat_capacity_weighted_anharmonic_linewidth_percent_of_frequency": 1.4, "cubic_forces_at_classical_thermal_displacements_percent_of_harmonic": 18, "four_phonon_percent_of_heat_carrying_phonons_scattering": 12, "tunnelling_percent_of_conductivity": 1}, "ground_state": {"method": "r²SCAN", "program": "dft", "energy_above_hull_meV_per_atom": 12, "magnetic_order": "none"}, "notes_on_the_results": {"notes": ["The conductivity would be 18% higher without four-phonon scattering, and 1% lower in the relaxation-time approximation.", "Our own correction for the longest sound waves, which phono3py's mesh samples poorly, gives 11% of the conductivity.", "A separate calculation of its harmonic spectrum, by frozen waves, found no imaginary mode at its own wavevectors."]}, "run_times": {"this_property": ["Drawing of randomly displaced supercells: 1 s on 4 vCPUs (AMD EPYC).", "r²SCAN single point, 82 runs: from 8 s (24 atoms, 8 k-points) to 28 s (40 atoms, 12 k-points) on 4 vCPUs (AMD EPYC), summing to 21 min.", "r²SCAN DFPT permittivity and Born charges with their ground state (8 atoms, 243 k-points, 243-point k-mesh for the density and further k-points of its own for the field's response): 7 s on 16 vCPUs (AMD EPYC).", "phono3py and FourPhonon, phonon Boltzmann transport with three-phonon scattering and randomly sampled four-phonon processes, after a fit of force constants to given forces (8 atoms, 1,445 three-phonon q-points): 2.6 min on 16 vCPUs (AMD EPYC).", "Together these used 2.1 vCPU-hours."]}}